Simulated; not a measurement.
{"formula": "LaY3Ru", "space_group": "P-1", "property": "magnetic ground state among collinear orders", "method": {"name": "r²SCAN", "program": "dft", "known_error": "On metals with no moment on V to Ni or in an f shell in our tests, it told rightly whether a magnet has a net moment or is an antiferromagnet in 4 of 7, gave moments to 7 of 18 that have no magnetic order, and made weak magnets' moments several times too large. Its competing phases and elements may have used any of our builds. Put on one zero, their energies agreed within 0.13 meV per atom in nine of ten, but about one magnetic run in fifty ended in another state."}, "notes": ["The moments are spins alone, and a site's is that within a sphere whose radius is about 0.4 of its atom's shortest bond.", "A label such as Y1 counts that element's sites, in the structure's order."], "caution": "Some of these results are doubtful; see the notes after them.", "structure": {"cell": {"a": 6.934, "b": 7.257, "c": 7.322, "alpha": 63.9, "beta": 89.24, "gamma": 71.23}, "sites": [["La", "2i", 0.22, 0.2594, 0.4189], ["Y", "2i", 0.1822, 0.7959, 0.8958], ["Y", "2i", 0.2823, 0.7409, 0.3931], ["Y", "2i", 0.3067, 0.2735, 0.9373], ["Ru", "2i", 0.47, 0.4409, 0.2259]], "relaxed_in": "r²SCAN", "starting_structure": "a calculated one from the Alexandria database"}, "values": {"magnetic_order": "antiferromagnetic", "kind_of_order_is_decided_in_this_method": true, "net_moment_μB_per_formula_unit": 0.0, "site_moments_μB": {"La": [0.04, -0.04], "Y1": [0.05, -0.05], "Y2": [0.07, -0.07], "Y3": [0.06, -0.06], "Ru": [0.02, -0.02]}, "list_of_orders": [{"order": "the ground state's order (spins opposed in none of the Y1–Y3 pairs at 3.47 Å, all of the Y2–Y2 pairs at 3.49 Å and all of the Y1–Y2 pairs at 3.52 Å)", "energy_meV_per_magnetic_atom": -5.4}, {"order": "spins opposed in all of the Y3–Y3 pairs at 3.72 Å", "energy_meV_per_magnetic_atom": -2.5}, {"order": "spins opposed in all of the Y1–Y3 pairs at 3.47 Å, none of the Y2–Y2 pairs at 3.49 Å and all of the Y1–Y2 pairs at 3.52 Å", "energy_meV_per_magnetic_atom": -2.3}, {"order": "parallel spins", "energy_meV_per_magnetic_atom": 0}]}, "ground_state": {"method": "r²SCAN", "program": "dft", "energy_above_hull_meV_per_atom": 55}, "notes_on_the_results": {"notes": ["By their coarse meshes of k-points, the list's energies can be several meV off.", "Spins are parallel out to 3.48 Å, and opposed in all of the Y2–Y2 pairs at 3.51 Å and in none of the La–Y3 pairs at 3.53 Å. Each spin is spread over several atoms or lies between them. The spin density's absolute value adds up to 1.16 μB per formula unit, and the moments within atomic spheres, without their signs, to 0.25. The state that counts as parallel spins has a net moment of 0.44 μB per formula unit, though part of that state's own spin density is opposed, so that its absolute value adds up to 0.67. DFT often gives a metal weak moments that the real one lacks, so this one's may not be real.", "This is the lowest state found from 25 collinear starts. The list's distances and energies, per La or Y atom, are from rougher runs with fewer k-points, on the structure relaxed from parallel spins. With the two compared states relaxed and with the full k-points, this state lies 5.4 meV per La or Y atom below parallel spins. Most of the moment lies outside the spheres of the atoms that count as magnetic, so these energies aren't couplings between those atoms' spins. The list leaves out the starts that lost their opposed spins, or that were compared only on other k-points, and some higher states."]}}